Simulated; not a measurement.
{"layers_of": "Zn", "formula": "Zn", "series": "Only the coverage changes.", "face": "Ir(111)", "about": "Part of a network of reactions for the thermal atomic layer deposition of Ir on itself. The slab was cut from the crystal at rev-vdW-DF2's lattice (a = 3.859 Å), and is 11.1 Å thick, with its lowest 67% of atoms held. In rev-vdW-DF2's tests of this slab with Cl, CO and an adatom, a finer k-mesh than the energies' moved an energy of adsorption by up to 0.02 eV (1.0%), a wider cell (where the site was the same) by 0.05 eV (2.3%), and more held layers by 0.06 eV (2.9%), where the percentages are of those energies' mean size.", "method": "Plane-wave PAW DFT in our DFT code. rev-vdW-DF2 made the structures and vibrations, from starts that learned potentials proposed, and r²SCAN+rVV10, optB88-vdW and RPBE are single points on those structures. optB88-vdW is close kin to rev-vdW-DF2, so their agreement shows little. RPBE has no dispersion, so it binds large fragments too weakly, to the slab and to each other. A star marks what is adsorbed. Energies are electronic, with no zero-point energy unless they say so. PET-MAD ran with D3 dispersion. The slab is Ir96, with its lowest 64 atoms held, in a cell of 1.03 nm² by 27.5 Å, with a dipole correction. Its k-mesh is 2×2 shifted for structures and 3×3 shifted for energies, which are extrapolated from a Gaussian smearing of 0.2 eV. Each energy had a search for lower electronic states. rev-vdW-DF2's also tested for a magnet, and the other methods have spin only where it found one. Each layer is the lowest that was found with every copy whole and touching the slab, and with no atom of the slab over about 1.8 Å from its site. It has to repeat with the cell, so an order that doesn't fit is missed. Copies may not come within bonding distance, of about 1.25 single bonds, except by metal, Si or B atoms, or as bare P. Nothing here tests a layer against breaking up, or against a compound of the film.", "known_errors": ["Against 9 binding energies of H, O and small molecules on Ru, Rh and Ir, derived from measurements, the mean absolute error was 0.33 eV (29% of the mean size) in rev-vdW-DF2, 0.49 (43%) in r²SCAN+rVV10, 0.33 (29%) in optB88-vdW and 0.29 (25%) in RPBE. In rev-vdW-DF2, all of them were too strong. RPBE's error is mostly that of NH₃ and two alkanes, which it binds too weakly or not at all. In rev-vdW-DF2, 7 differences between them of over 0.2 eV (0.61 on average) were 25% off, and 100% had the right sign. So rev-vdW-DF2 missed our pass mark (0.2 eV and 25%, with differences under 50% off and 85% right in sign). Trends between faces are barely tested. No measured case had a halogen, a precursor or a large ligand, or was on Mo or a compound.", "Against the 7 densest layers seen in vacuum on Ru and Rh, the mean absolute error was 0.10 of a layer (17% of the mean size) in rev-vdW-DF2, 0.14 (23%) in r²SCAN+rVV10, 0.10 (17%) in optB88-vdW and 0.08 (14%) in RPBE. Ours end where one more molecule binds by under 30 kT, partly at assumed temperatures, and Cl's and Br's were 56% and 31% too dense in rev-vdW-DF2, though slow sticking may limit the measured ones. Against 2 measured falls of binding with coverage on Ru, the mean absolute error was 0.18 eV (41% of the mean size) in rev-vdW-DF2, 0.15 (34%) in r²SCAN+rVV10, 0.18 (40%) in optB88-vdW and 0.07 (16%) in RPBE. So rev-vdW-DF2 met our pass mark (20% in the layers, and 0.2 eV and 50% in the falls). No measured case was of a large ligand, or on Mo or a compound.", "For 42 random fragments and faces, a search twice as long from another seed differed by 0.010 eV a copy on average over 216 counts (4% of their mean change with coverage), and 0.24 at worst, where no atom of the slab had moved by over 0.8 Å. Where one had, it was 0.037 eV a copy on average over 69 counts (11% of their mean change with coverage), and 0.23 at worst.", "In 54 random cases with no spin in the narrower cells, VASP's r²SCAN+rVV10 gave the changes in a copy's mean energy with coverage within 0.011 eV of this program's on average (2.4% of their mean size), and 0.05 eV at worst."], "search": "At each count the learned potential PET-MAD began 64 to 80 relaxations, of ordered and random arrangements and of changes to the lowest. Another learned potential also ranked the lowest, with short anneals. DFT relaxed up to 4 of each count, and a lower one may exist.", "reaction": "Zn(g) → Zn*", "how_to_read": "A further copy's energy is the mean for those added since the row before. Structures have z from the clean slab's highest atom. Only the last listed copy vibrates, with everything else still, and it needn't be a typical one.", "clean_face_in_rev-vdW-DF2": {"sides_Å": [[10.91, 0.0], [-5.46, 9.45]], "repeats_of_its_smallest_cell": 16, "work_function_eV": 5.75, "highest_atoms_Å": "Ir 0.00 0.00 -2.18; Ir -1.36 2.36 -2.18; Ir -2.72 4.72 -2.18; Ir -4.09 7.09 -2.18; Ir 2.73 0.00 -2.18; Ir 1.37 2.36 -2.18; Ir 0.00 4.72 -2.18; Ir -1.36 7.09 -2.18; Ir 5.46 0.00 -2.18; Ir 4.10 2.36 -2.18; Ir 2.73 4.72 -2.18; Ir 1.37 7.09 -2.18; Ir 8.19 0.00 -2.18; Ir 6.83 2.36 -2.18; Ir 5.46 4.72 -2.18; Ir 4.10 7.09 -2.18; Ir 0.01 1.57 0.00; Ir -1.35 3.93 0.00; Ir -2.72 6.29 0.00; Ir -4.08 8.66 0.00; Ir 2.74 1.57 0.00; Ir 1.38 3.93 0.00; Ir 0.01 6.29 0.00; Ir -1.35 8.66 0.00; Ir 5.47 1.57 0.00; Ir 4.11 3.93 0.00; Ir 2.74 6.29 0.00; Ir 1.38 8.66 0.00; Ir 8.20 1.57 0.00; Ir 6.83 3.93 0.00; Ir 5.47 6.29 0.00; Ir 4.11 8.66 0.00"}, "layers": [{"copies": 1, "per_nm²": 1.0, "each_further_copy_eV": {"rev-vdW-DF2": -1.74, "r²SCAN+rVV10": -2.25, "optB88-vdW": -1.68, "RPBE": -1.26, "range": "0.99 eV, 57% of their mean size (0.57 eV without RPBE)", "signs": "agree"}, "in_rev-vdW-DF2": {"copies_by_their_bonds": {"Zn to 3 Ir": 1}, "bonds_to_the_slab_Å": {"Zn–Ir": "2.55 to 2.56"}, "mean_bader_charge_e": 0.41, "work_function_eV": 5.19, "largest_move_of_a_slab_atom_Å": 0.07, "the_last_copy's_wavenumbers_cm-1": "84 85 182", "structure_Å": "Zn -2.71 4.72 1.99"}}, {"copies": 4, "per_nm²": 3.9, "each_further_copy_eV": {"rev-vdW-DF2": -1.78, "r²SCAN+rVV10": -2.37, "optB88-vdW": -1.71, "RPBE": -1.32, "range": "1.05 eV, 58% of their mean size (0.66 eV without RPBE)", "signs": "agree"}, "mean_of_all_copies_eV": {"rev-vdW-DF2": -1.77, "r²SCAN+rVV10": -2.34, "optB88-vdW": -1.7, "RPBE": -1.3}, "in_rev-vdW-DF2": {"copies_by_their_bonds": {"Zn to 3 Ir": 4}, "bonds_to_the_slab_Å": {"Zn–Ir": "2.57 to 2.66"}, "to_the_nearest_other_copy_Å": "2.73", "contacts_of_bonding_length_between_copies": {"Zn–Zn": 4}, "mean_bader_charge_e": 0.29, "work_function_eV": 4.73, "largest_move_of_a_slab_atom_Å": 0.06, "the_last_copy's_wavenumbers_cm-1": "66 123 168", "structure_Å": "Zn 4.15 2.38 2.08; Zn 5.52 0.01 2.08; Zn 1.42 7.10 2.08; Zn 2.79 4.74 2.08"}}, {"copies": 6, "per_nm²": 5.8, "each_further_copy_eV": {"rev-vdW-DF2": -1.92, "r²SCAN+rVV10": -2.57, "optB88-vdW": -1.85, "RPBE": -1.48, "range": "1.09 eV, 56% of their mean size (0.72 eV without RPBE)", "signs": "agree"}, "mean_of_all_copies_eV": {"rev-vdW-DF2": -1.82, "r²SCAN+rVV10": -2.41, "optB88-vdW": -1.75, "RPBE": -1.36}, "in_rev-vdW-DF2": {"copies_by_their_bonds": {"Zn to 3 Ir": 6}, "bonds_to_the_slab_Å": {"Zn–Ir": "2.56 to 2.63"}, "to_the_nearest_other_copy_Å": "2.72 to 2.74", "contacts_of_bonding_length_between_copies": {"Zn–Zn": 6}, "mean_bader_charge_e": 0.28, "work_function_eV": 4.55, "largest_move_of_a_slab_atom_Å": 0.09, "the_last_copy's_wavenumbers_cm-1": "85 109 170", "structure_Å": "Zn 4.11 5.50 2.11; Zn 1.38 5.50 2.11; Zn -1.35 7.08 2.10; Zn 2.75 3.14 2.11; Zn 6.83 7.08 2.10; Zn -2.72 9.45 2.10"}}, {"copies": 8, "per_nm²": 7.8, "each_further_copy_eV": {"rev-vdW-DF2": -1.83, "r²SCAN+rVV10": -2.47, "optB88-vdW": -1.74, "RPBE": -1.36, "range": "1.11 eV, 60% of their mean size (0.73 eV without RPBE)", "signs": "agree"}, "mean_of_all_copies_eV": {"rev-vdW-DF2": -1.82, "r²SCAN+rVV10": -2.43, "optB88-vdW": -1.75, "RPBE": -1.36}, "in_rev-vdW-DF2": {"copies_by_their_bonds": {"Zn to 3 Ir": 8}, "bonds_to_the_slab_Å": {"Zn–Ir": "2.60 to 2.72"}, "to_the_nearest_other_copy_Å": "2.73", "contacts_of_bonding_length_between_copies": {"Zn–Zn": 16}, "mean_bader_charge_e": 0.24, "work_function_eV": 4.66, "largest_move_of_a_slab_atom_Å": 0.08, "the_last_copy's_wavenumbers_cm-1": "92 126 160", "structure_Å": "Zn 2.73 3.13 2.12; Zn 10.85 3.10 2.15; Zn 1.36 5.50 2.12; Zn -2.79 7.83 2.15; Zn 4.09 0.77 2.12; Zn 0.00 7.86 2.12; Zn 9.49 5.46 2.15; Zn 12.22 0.74 2.15"}}, {"copies": 10, "per_nm²": 9.7, "each_further_copy_eV": {"rev-vdW-DF2": -2.01, "r²SCAN+rVV10": -2.69, "optB88-vdW": -1.92, "RPBE": -1.52, "range": "1.17 eV, 57% of their mean size (0.77 eV without RPBE)", "signs": "agree"}, "mean_of_all_copies_eV": {"rev-vdW-DF2": -1.86, "r²SCAN+rVV10": -2.48, "optB88-vdW": -1.78, "RPBE": -1.39}, "in_rev-vdW-DF2": {"copies_by_their_bonds": {"Zn to 3 Ir": 10}, "bonds_to_the_slab_Å": {"Zn–Ir": "2.60 to 2.70"}, "to_the_nearest_other_copy_Å": "2.69 to 2.77", "contacts_of_bonding_length_between_copies": {"Zn–Zn": 21}, "mean_bader_charge_e": 0.23, "work_function_eV": 4.64, "largest_move_of_a_slab_atom_Å": 0.08, "the_last_copy's_wavenumbers_cm-1": "93 128 155", "structure_Å": "Zn 8.16 0.01 2.14; Zn 1.41 2.38 2.15; Zn 0.02 4.69 2.15; Zn -1.39 2.38 2.14; Zn 0.01 -0.01 2.18; Zn -2.68 9.46 2.14; Zn 4.10 7.04 2.15; Zn -4.07 7.04 2.14; Zn -1.38 7.10 2.15; Zn 1.41 7.10 2.15"}}, {"copies": 12, "per_nm²": 11.6, "each_further_copy_eV": {"rev-vdW-DF2": -1.89, "r²SCAN+rVV10": -2.52, "optB88-vdW": -1.8, "RPBE": -1.38, "range": "1.14 eV, 60% of their mean size (0.72 eV without RPBE)", "signs": "agree"}, "mean_of_all_copies_eV": {"rev-vdW-DF2": -1.86, "r²SCAN+rVV10": -2.49, "optB88-vdW": -1.78, "RPBE": -1.39}, "in_rev-vdW-DF2": {"copies_by_their_bonds": {"Zn to 3 Ir": 12}, "bonds_to_the_slab_Å": {"Zn–Ir": "2.60 to 2.70"}, "to_the_nearest_other_copy_Å": "2.68 to 2.76", "contacts_of_bonding_length_between_copies": {"Zn–Zn": 27}, "mean_bader_charge_e": 0.22, "work_function_eV": 4.67, "largest_move_of_a_slab_atom_Å": 0.07, "the_last_copy's_wavenumbers_cm-1": "87 130 162", "structure_Å": "Zn 2.79 -0.02 2.18; Zn 4.13 2.34 2.18; Zn 2.69 9.48 2.15; Zn 5.49 4.70 2.18; Zn 9.51 2.38 2.15; Zn 4.06 7.07 2.17; Zn 8.21 4.72 2.14; Zn 5.45 9.46 2.22; Zn -4.04 7.05 2.18; Zn 2.68 4.75 2.16; Zn 1.36 2.41 2.17; Zn 0.02 9.44 2.14"}}, {"copies": 14, "per_nm²": 13.6, "each_further_copy_eV": {"rev-vdW-DF2": -2.1, "r²SCAN+rVV10": -2.81, "optB88-vdW": -1.99, "RPBE": -1.61, "range": "1.20 eV, 56% of their mean size (0.82 eV without RPBE)", "signs": "agree"}, "mean_of_all_copies_eV": {"rev-vdW-DF2": -1.9, "r²SCAN+rVV10": -2.53, "optB88-vdW": -1.81, "RPBE": -1.42}, "in_rev-vdW-DF2": {"copies_by_their_bonds": {"Zn to 3 Ir": 14}, "bonds_to_the_slab_Å": {"Zn–Ir": "2.64 to 2.71"}, "to_the_nearest_other_copy_Å": "2.67 to 2.73", "contacts_of_bonding_length_between_copies": {"Zn–Zn": 36}, "mean_bader_charge_e": 0.2, "work_function_eV": 4.72, "largest_move_of_a_slab_atom_Å": 0.06, "the_last_copy's_wavenumbers_cm-1": "118 123 137", "structure_Å": "Zn 0.04 3.18 2.20; Zn 5.49 3.18 2.20; Zn 4.10 5.53 2.17; Zn -1.36 5.53 2.17; Zn 2.74 7.83 2.19; Zn -2.72 7.83 2.19; Zn 2.71 3.19 2.19; Zn 8.17 3.19 2.20; Zn 5.47 7.82 2.19; Zn 0.01 7.82 2.19; Zn 9.56 0.78 2.20; Zn 4.10 0.78 2.20; Zn 1.37 0.78 2.22; Zn 6.83 0.78 2.22"}}, {"copies": 16, "per_nm²": 15.5, "each_further_copy_eV": {"rev-vdW-DF2": -2.09, "r²SCAN+rVV10": -2.89, "optB88-vdW": -1.94, "RPBE": -1.63, "range": "1.26 eV, 59% of their mean size (0.95 eV without RPBE)", "signs": "agree"}, "mean_of_all_copies_eV": {"rev-vdW-DF2": -1.92, "r²SCAN+rVV10": -2.58, "optB88-vdW": -1.83, "RPBE": -1.45}, "in_rev-vdW-DF2": {"copies_by_their_bonds": {"Zn to 3 Ir": 16}, "bonds_to_the_slab_Å": {"Zn–Ir": "2.69 to 2.70"}, "to_the_nearest_other_copy_Å": "2.73", "contacts_of_bonding_length_between_copies": {"Zn–Zn": 48}, "mean_bader_charge_e": 0.19, "work_function_eV": 4.69, "largest_move_of_a_slab_atom_Å": 0.04, "the_last_copy's_wavenumbers_cm-1": "127 128 137", "structure_Å": "Zn 9.55 0.78 2.22; Zn -1.36 5.51 2.23; Zn 2.73 7.87 2.22; Zn 8.19 3.15 2.23; Zn 2.73 3.15 2.22; Zn -2.73 7.87 2.23; Zn 0.00 7.87 2.23; Zn 4.09 0.78 2.22; Zn 6.82 0.78 2.23; Zn 5.46 7.87 2.23; Zn 1.36 0.78 2.23; Zn 6.82 5.51 2.22; Zn 0.00 3.15 2.23; Zn 4.09 5.51 2.23; Zn 5.46 3.15 2.22; Zn 1.37 5.51 2.22"}}, {"copies": 19, "per_nm²": 18.4, "each_further_copy_eV": {"rev-vdW-DF2": -0.01, "r²SCAN+rVV10": -0.6, "optB88-vdW": -0.02, "RPBE": 0.53, "range": "1.13 eV, 390% of their mean size (0.59 eV without RPBE)", "signs": "differ, but only by RPBE's"}, "mean_of_all_copies_eV": {"rev-vdW-DF2": -1.62, "r²SCAN+rVV10": -2.27, "optB88-vdW": -1.54, "RPBE": -1.14}, "in_rev-vdW-DF2": {"copies_by_their_bonds": {"Zn to 1 Ir": 7, "Zn to 3 Ir": 7, "Zn to 2 Ir": 5}, "bonds_to_the_slab_Å": {"Zn–Ir": "2.53 to 3.03"}, "to_the_nearest_other_copy_Å": "2.44 to 2.55", "contacts_of_bonding_length_between_copies": {"Zn–Zn": 57}, "mean_bader_charge_e": 0.13, "work_function_eV": 4.44, "largest_move_of_a_slab_atom_Å": 0.09, "the_last_copy_is_bonded": "Zn to 2 Ir", "the_last_copy's_wavenumbers_cm-1": "89 161 189", "structure_Å": "Zn 10.20 -0.16 2.50; Zn 6.40 5.26 2.28; Zn 2.46 8.29 2.30; Zn 2.08 5.71 2.48; Zn 1.57 0.75 2.19; Zn 5.88 0.30 2.30; Zn -1.92 8.80 3.04; Zn 6.14 2.78 2.32; Zn 1.87 3.24 2.52; Zn 0.00 7.35 2.29; Zn -0.21 4.81 2.22; Zn -4.11 7.68 2.34; Zn -2.18 6.24 3.03; Zn 8.14 1.29 3.07; Zn 4.36 6.74 2.29; Zn 4.14 4.28 3.04; Zn 8.39 3.78 2.30; Zn 3.88 1.80 2.30; Zn -0.53 2.32 2.45"}}], "denser_layers": "With 20 copies PET-MAD's relaxations left no such layer: a copy rose out of contact with the slab (32 starts). DFT didn't try that count. So the last row is where the search ended, and a real layer may saturate before or after it.", "unevenness": "In rev-vdW-DF2 these counts lie above patches of a thinner and a denser layer: 4 (0.62 eV a cell), 6 (0.61 eV a cell), 8 (0.80 eV a cell), 10 (0.61 eV a cell), 12 (0.68 eV a cell), 14 (0.33 eV a cell). Either the copies gather into islands, or the cell or the search missed a lower arrangement.", "whether_the_methods_agree_on_further_copies": {"margin_eV": 0.05, "on_each_member's_sign": {"agree": 8, "disagree": 1}, "on_each_pair's_order": {"agree": 29, "disagree": 0, "too_close_to_tell": 7}}, "notes_on_the_results": {"doubts": ["The layer of 18 has no energy. In DFT a copy rose out of contact with the slab."]}, "run_times": ["a search for a fragment's layers with the learned potential PET-MAD (118 atoms): 1,803 s on 16 vCPUs (AMD EPYC).", "anneals by molecular dynamics, and relaxations with a learned potential, and not DFT, 10 runs (97 to 115 atoms): 105 to 155 s each on one shared H100.", "relaxations with a learned potential, and not DFT, 10 runs (97 to 115 atoms): 1 to 2 s each on one shared H100.", "rev-vdW-DF2 relaxation of a slab in our DFT code, 40 runs (96 to 115 atoms): 58 to 340 s each on 16 vCPUs (AMD EPYC, Intel Xeon).", "rev-vdW-DF2 single point on a slab in our DFT code, with a search for lower electronic states, 11 runs (96 to 115 atoms): 30 to 702 s each on 16 vCPUs (AMD EPYC, Intel Xeon).", "r²SCAN+rVV10 single point on a slab in our DFT code, with a search for lower electronic states, 10 runs (96 to 115 atoms): 197 to 257 s each on 16 vCPUs (AMD EPYC).", "optB88-vdW single point on a slab in our DFT code, with a search for lower electronic states, 10 runs (96 to 115 atoms): 52 to 91 s each on 16 vCPUs (AMD EPYC).", "RPBE single point on a slab in our DFT code, with a search for lower electronic states, 10 runs (96 to 115 atoms): 39 to 92 s each on 16 vCPUs (AMD EPYC).", "rev-vdW-DF2 force constants of an adsorbate by finite differences in our DFT code, 9 runs (97 to 115 atoms): 113 to 159 s each on 16 vCPUs (AMD EPYC)."]}